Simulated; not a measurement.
{"formula": "Ba2SrSbO6", "space_group": "Fm-3m", "property": "electric field gradients and quadrupole couplings", "method": {"name": "r²SCAN", "program": "dft", "known_error": "In our tests on 74 crystals, none a known magnet or with a U, 83 quadrupole couplings lay typically 10% from the measured ones, but small ones can be far off, and in four salts with nearly degenerate d orbitals Fe's Mössbauer splittings were mostly 1.6 to 3 times too large."}, "notes": ["The gradients are for atoms at rest. Vzz is the tensor's principal value of largest size. A coupling is the size of eQVzz/h, for the isotope's tabulated quadrupole moment Q (Stone, IAEA, INDC(NDS)-0833, 2021).", "Spin–orbit coupling is left out, which can move the gradients at and beside Sb. In our tests it moved some heavy elements' by next to nothing, and Bi's in Bi₂Se₃ by over half.", "The gradients are those of the magnetic state, whose order, uneven filling of the orbitals or slight distortion can give a site a gradient or an asymmetry that the structure's symmetry forbids. Where it makes a site's atoms differ, the largest is given. An NQR line leaves out the hyperfine field of that order, which would split it.", "The remaining notes are on the crystal's structure and ground state.", "r²SCAN can give a metal moments that are too large, or that the real one lacks, and can choose the wrong order."], "caution": "The crystal's structure or ground state is in some doubt; see the notes after the results.", "structure": {"cell": {"a": 8.698}, "sites": [["Ba", "8c", 0.25, 0.25, 0.25], ["Sr", "4a", 0, 0, 0], ["Sb", "4b", 0.5, 0.5, 0.5], ["O", "24e", 0.2731, 0, 0]], "relaxed_in": "r²SCAN", "starting_structure": "a calculated one from the Open Quantum Materials Database"}, "values": {"sites": {"Ba": {"Vzz_1e21_V_per_m2": 0.0}, "Sr": {"Vzz_1e21_V_per_m2": 0.0}, "Sb": {"Vzz_1e21_V_per_m2": 0.0}, "O": {"Vzz_1e21_V_per_m2": 2.76, "asymmetry": 0.0, "Vzz_axis": "along ⟨100⟩ (towards a neighbouring Sb)", "isotope": "17O", "quadrupole_coupling_size_MHz": 1.71, "highest_NQR_line_MHz": 0.512}}}, "ground_state": {"method": "r²SCAN", "program": "dft", "energy_above_hull_meV_per_atom": 61, "magnetic_order": "ferromagnetic"}, "notes_on_the_results": {"notes": ["Among the atoms of O, Vzz lies along 3 different directions.", "By Löwdin's projections, O's p orbital along the axis of Vzz holds 1.60 electrons, and the two across it 1.69 each on average. These counts move charge from anions to cations, so they compare only between sites with like neighbours, and to about 0.03 electron. In our tests an imbalance of under 0.2 electron followed the gradient poorly.", "The remaining notes are on the crystal's structure and ground state.", "The crystal's carriers and moments are those of holes in its anions' p bands. A functional without exact exchange spreads such holes too far, and so can a hybrid on the same symmetric structure. A real crystal would probably trap them, on single anions or in bonds between two, and not be a magnetic metal."]}, "run_times": {"this_property": ["r²SCAN single point with electric field gradients, 2 runs (10 atoms, spin-polarised): 9 s (11×11×11 k-mesh) and 37 s (14×14×14 k-mesh) on 16 vCPUs.", "r²SCAN single point (10 atoms, 8×8×8 k-mesh, spin-polarised): 24 s on 4 vCPUs (Intel Xeon).", "Together these used 14 vCPU-minutes."]}}